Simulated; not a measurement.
{"property": "core-level binding energies and their shifts (XPS)", "surface": "bare monoclinic HfO₂(-111)", "species": "SiMe3F (fluorotrimethylsilane), after a reaction on the surface. It is split into C3H9Si (bonded to the surface's O) and F (bonded to the surface's Hf). Within the adsorbate 1 Si–F bond opened.", "structure_from": "r²SCAN+rVV10 in our DFT code relaxed it, after a search with a learned potential. That search was for the whole adsorbate and met this product on the way, so other products may lie lower, and the barrier to it wasn't calculated. In that functional it lies at -2.20 eV from the clean slab and the free adsorbate.", "series": ["Core levels of the products of the adsorption of trimethylsilyl compounds, Me3SiX, on bare monoclinic HfO₂(-111), changing the group X", "Core levels of the products of the adsorption of SiMe3F on bare oxides, changing the oxide", "Core levels of the products of the adsorption of SiMe3F on monoclinic HfO₂(-111), changing how the surface is ended"], "slab": "The slab was cut from the bulk crystal, with 3 trilayers, of which the lowest is held. Its back is bare and relaxed. Here its cell has 72 O, 36 Hf, Si, 3 C, 9 H and F in all, on 1.31 nm², which makes 0.76 of the added species per nm².", "definition": "A binding energy is the energy that takes one electron out of that atom's core shell, with the other electrons relaxed and the nuclei held, as in the main line of an X-ray photoelectron spectrum (XPS). It counts from the clean face's vacuum level, with the substrate's own lines held where they are on the clean face, as spectra are aligned in practice. A measured spectrum counts from the sample's Fermi level, and so lies several eV lower, so it's the distances between the lines here, the substrate's included, that compare with one. A shift is this line less the other, so that a positive one is a higher binding energy. Its initial-state part is the change in the depth of the shell's Kohn–Sham level without a hole, and its final-state part is the rest, which is negative where the hole is better screened. Satellites, multiplets and vibrations are left out.", "method": "Plane-wave PAW DFT in VASP 6.6.1, in r²SCAN, HSE06 and PBEsol, all on that one structure, with a cutoff of 450 eV, real-space projectors, Gaussian smearing of 0.05 eV, the Γ point, and the Coulomb kernel cut off across the vacuum. The PAW files are O, Hf_sv_GW, Si_GW, C, H and F. Each energy is the difference of two self-consistent total energies, with and without the hole (ΔSCF). The hole is spherical and has no spin, and the rest of the core is frozen. The runs have no spin. The electron leaves the slab. Our own classical correction turns the thin slab, with a hole in every cell, into a thick solid with one hole. It treats the hole as a charge in a layered dielectric (after Komsa and Pasquarello, Phys. Rev. Lett. 110, 095505, 2013), whose permittivity is the slab's own answer to a field in r²SCAN. With a hole the bands' fillings are held, with few or no empty bands, so VASP's warnings of too few bands and of their order are expected. The energy is minimised until a step gains under 3 meV, or for at most 16 steps (twice, if those still gain over 30), in PBEsol from the ground state's orbitals, and then in each other functional from the last one's. That aims at the state which grows out of the ground state, though where the hole pulls an empty level down, electrons can drift into it. Charges are Bader's, from critic2, and count the hole's own. They're only a rough guide to a shift, since a hole makes its atom's basin swell, and the border between two atoms of one element moves easily. So a species' gain of Bader electrons overstates what the hole draws from the slab, most of all where its atom is bonded to the surface. A bond here is a distance within about 0.4 Å of the sum of two covalent radii. For H that is 0.3 Å, so a line's fragment may be named without an H that bridges to the surface.", "scale": "The calculation gives only differences, so each functional is made to match one measured line of each element, which no shift depends on: Si 2p3/2 at 107.1 eV in SiH4 gas (our estimate from the 107.3 eV that Ozaki et al., 2016 give for Si 2p, which we take for the doublet's centre); F 1s at 694.31 eV in HF gas (as given by Beach, 1985); C 1s at 290.84 eV in CH4 gas (as given by Wang and Chong, 2025); Hf 4f7/2 at 14.2 eV from the Fermi level in hafnium (as given by the X-Ray Data Booklet), with HSE06 made to match r²SCAN on HfCl4 gas instead; O 1s at 539.9 eV in H2O gas (as given by Ozaki et al., 2016). ", "known_errors": "Our lab check was on OH, water and small molecules on oxides, half of them on TiO₂. r²SCAN missed 14 measured shifts between two lines of one element in one sample by 0.30 eV on average, or 11% of their mean size (HSE06 by 0.31 eV and PBEsol by 0.29 eV), and by 1.1 at most, and had the right sign in 14 of the 14 of 0.2 eV or more. It missed 4 distances between lines of unlike elements by 0.34 eV on average, or 0.16% (HSE06 by 0.26 eV and PBEsol by 0.53 eV), and by 0.5 at most. That met our own marks. It had no case like this one, with such a species on this sort of substrate, so these values' errors may be larger. A transition metal's own line in a compound is less sure: r²SCAN missed 6 measured shifts of Ti, Cr, Fe and Co between gases by 0.45 eV on average, or 18% (HSE06 by 0.30 eV). The scale of Hf is set in a metallic crystal, and carries over to other materials less well. On such scales r²SCAN's binding energies of gases were off from measurements by -0.1 to +0.1 eV for Sn, -1.2 to -0.3 eV for Ti, -1.1 to -0.3 eV for Cr, +0.3 to +0.4 eV for Fe and +0.2 to +0.9 eV for Co (at most 0.3%), and no other element was tested. A distance between such a line and another element's has that error too, and shifts between like compounds should be surer. On the molecules by which we chose the PAW files, r²SCAN's shifts differed on average from those of all-electron PySCF, whose whole core relaxes, by 0.18 eV for Si (7%; 6 molecules; 0.11 eV in the final-state part alone), 0.03 eV for F (3%; 8 molecules; 0.01 eV in the final-state part alone), 0.05 eV for C (1%; 10 molecules; 0.03 eV in the final-state part alone), 0.04 eV for Hf (2%; 3 molecules; 0.25 eV in the final-state part alone) and 0.03 eV for O (2%; 8 molecules; 0.05 eV in the final-state part alone). In tests on a few insulators and semiconductors, a line moved by 0.03 eV on average and 0.16 at most with the holes twice as far apart, at the same coverage (21 holes, in PBEsol); by 0.03 eV on average and 0.10 at most with a thicker slab (9 holes, in PBEsol); by 0.01 eV on average and 0.08 at most with a finer k-mesh (15 holes, in PBEsol); by 0.03 eV on average and 0.13 at most with a cutoff of 600 eV and exact projectors (9 holes, in r²SCAN). Between our thin slabs of one compound, the distance of the substrate's own lines from each other varies by up to about 0.4 eV (0.7 in SrTiO₃). No shift of a surface species from a free molecule was checked against measurements, and such a one also has the error of the face's vacuum level. The lines are for this coverage, and include the field of the species in the other cells. In three PBEsol tests outside metals, a quarter of the coverage moved a line by 0.14 to 0.37 eV, or 14 to 27% of the species' change to the vacuum level. A line also depends on its structure: bonds 0.02 Å shorter moved one molecule's Hf 4f by 0.22 eV.", "substrate": {"about": "Its own lines are of a hole on one atom near the clean slab's middle, which is only 4 Å under its outermost atoms, moved by their initial-state shifts to the mean of that element's atoms there.", "binding_energy_eV": {"Hf 4f7/2": {"r²SCAN": 21.57, "HSE06": 21.54, "PBEsol": 21.24}, "O 1s": {"r²SCAN": 535.48, "HSE06": 535.48, "PBEsol": 535.65}}, "standard_deviation_of_those_atoms'_levels_in_r²SCAN_eV": {"Hf": 0.1, "O": 0.33}, "electronic_permittivity_in_the_slab's_middle_in_r²SCAN": 4.5, "change_of_the_vacuum_level_from_the_clean_face's_in_r²SCAN_eV": -0.4}, "lines": [{"line": "Si 2p3/2", "atom": "Si1", "which_is": "Si in C3H9Si, bonded to 3 C, and to O of the surface", "atoms_like_it_with_itself": 1, "bond_lengths_ang": {"C": [1.85, 1.87, 1.88], "surface O": [1.67]}, "height_over_the_clean_face's_outermost_heavy_atom_ang": 1.7, "binding_energy_eV": {"r²SCAN": 106.09, "HSE06": 106.12, "PBEsol": 106.04}, "shifts": [{"from": "free SiMe3F's Si bonded to F and 3 C", "eV": {"r²SCAN": -0.96, "HSE06": -0.96, "PBEsol": -0.98}, "initial-state_part_in_r²SCAN_eV": 0.37, "final-state_part_in_r²SCAN_eV": -1.33}], "in_r²SCAN": {"bader_charge_without_and_with_the_hole_e": [2.9, 2.21], "species'_gain_of_bader_electrons_with_the_hole": 0.25, "correction_for_the_hole's_images_already_included_eV": 2.69}}, {"line": "F 1s", "atom": "F2", "which_is": "F, bonded to Hf of the surface", "atoms_like_it_with_itself": 1, "bond_lengths_ang": {"surface Hf": [2.02]}, "height_over_the_clean_face's_outermost_heavy_atom_ang": 0.4, "binding_energy_eV": {"r²SCAN": 689.18, "HSE06": 689.08, "PBEsol": 689.2}, "shifts": [{"from": "free SiMe3F's F bonded to Si", "eV": {"r²SCAN": -2.68, "HSE06": -2.7, "PBEsol": -2.64}, "initial-state_part_in_r²SCAN_eV": -0.45, "final-state_part_in_r²SCAN_eV": -2.23}], "in_r²SCAN": {"bader_charge_without_and_with_the_hole_e": [-0.77, -0.01], "species'_gain_of_bader_electrons_with_the_hole": 0.21, "correction_for_the_hole's_images_already_included_eV": 2.38}}, {"line": "C 1s", "atom": "C3", "which_is": "C in C3H9Si, bonded to 3 H and Si", "atoms_like_it_with_itself": 3, "bond_lengths_ang": {"H": [1.09, 1.09, 1.09], "Si": [1.87]}, "height_over_the_clean_face's_outermost_heavy_atom_ang": 1.9, "binding_energy_eV": {"r²SCAN": 289.28, "HSE06": 289.32, "PBEsol": 289.29}, "shifts": [{"from": "free SiMe3F's C bonded to 3 H and Si", "eV": {"r²SCAN": -0.85, "HSE06": -0.84, "PBEsol": -0.89}, "initial-state_part_in_r²SCAN_eV": 0.46, "final-state_part_in_r²SCAN_eV": -1.31}], "in_r²SCAN": {"bader_charge_without_and_with_the_hole_e": [-0.73, -1.41], "species'_gain_of_bader_electrons_with_the_hole": 0.13, "range_of_the_like_atoms'_initial-state_shifts_from_this_one_eV": [-0.18, 0.21], "correction_for_the_hole's_images_already_included_eV": 2.69}}, {"line": "Hf 4f7/2", "atom": "Hf4", "which_is": "surface Hf bonded to 6 O, and to F of the species", "atoms_like_it_with_itself": 1, "bond_lengths_ang": {"O": [2.05, 2.13, 2.15, 2.19, 2.22, 2.23], "species F": [2.02]}, "height_over_the_clean_face's_outermost_heavy_atom_ang": -1.3, "binding_energy_eV": {"r²SCAN": 21.66, "HSE06": 21.64, "PBEsol": 21.32}, "shifts": [{"from": "the substrate's own line", "eV": {"r²SCAN": 0.09, "HSE06": 0.1, "PBEsol": 0.08}, "initial-state_part_in_r²SCAN_eV": -0.08, "final-state_part_in_r²SCAN_eV": 0.17}], "in_r²SCAN": {"bader_charge_without_and_with_the_hole_e": [2.67, 2.82], "correction_for_the_hole's_images_already_included_eV": 2.24}}, {"line": "O 1s", "atom": "O5", "which_is": "surface O bonded to 2 Hf, and to Si of the species", "atoms_like_it_with_itself": 1, "bond_lengths_ang": {"Hf": [2.15, 2.17], "species Si": [1.67]}, "height_over_the_clean_face's_outermost_heavy_atom_ang": 0.1, "binding_energy_eV": {"r²SCAN": 536.31, "HSE06": 536.29, "PBEsol": 536.39}, "shifts": [{"from": "the substrate's own line", "eV": {"r²SCAN": 0.82, "HSE06": 0.81, "PBEsol": 0.74}, "initial-state_part_in_r²SCAN_eV": 0.18, "final-state_part_in_r²SCAN_eV": 0.64}], "in_r²SCAN": {"bader_charge_without_and_with_the_hole_e": [-1.49, -0.88], "correction_for_the_hole's_images_already_included_eV": 2.46}}], "agreement_of_the_functionals": {"shifts_whose_sign_they_agree_on": 4, "shifts_whose_sign_they_disagree_on": 0, "other_shifts_within_0.1_eV_of_zero_in_one_or_more": 1, "their_mean_span": "0.04 eV, or 4% of the shifts' mean size"}, "clean_face's_top_atoms'_binding_energies_in_r²SCAN_eV": ["O bonded to 2 Hf, 0.0 Å deep: 534.35", "Hf bonded to 6 O, 1.4 Å deep: 21.67", "O bonded to 3 Hf, 0.5 Å deep: 535.17", "Hf bonded to 7 O, 1.4 Å deep: 21.33", "O bonded to 4 Hf, 2.2 Å deep: 535.37", "O bonded to 3 Hf, 1.0 Å deep: 535.04", "O bonded to 3 Hf, 2.5 Å deep: 535.28"], "structure": {"about": "In Å, with z along the outward normal. The atoms with lines are numbered, and the rest of the species and the slab's nearest atoms follow.", "cell_ang": [[11.87, 0.0, 0.0], [-4.945, 11.033, 0.0], [0.0, 0.0, 23.0]], "atoms": ["Si1 0.00 0.00 0.00", "F2 1.70 -2.61 -1.31", "C3 -0.87 -1.65 0.19", "Hf4 1.32 -3.67 -2.98", "O5 0.24 0.39 -1.60", "C -1.13 1.36 0.63", "H -0.67 2.35 0.53", "H -1.37 1.21 1.68", "H -2.10 1.39 0.11", "H -1.93 -1.57 -0.07", "H -0.37 -2.41 -0.42", "H -0.81 -2.00 1.22", "C 1.63 0.01 0.88", "H 2.27 -0.78 0.49", "H 1.50 -0.15 1.95", "H 2.15 0.96 0.74", "O -0.62 -4.20 -2.56", "O 2.53 -2.15 -3.84", "O 1.69 -5.70 -3.58", "Hf 1.44 -0.36 -3.22", "Hf -1.33 1.46 -2.65", "O 3.35 -4.23 -2.39", "O 0.06 -1.86 -3.21", "O 0.90 -3.82 -5.17", "O -2.46 -0.39 -2.23", "O -0.27 0.76 -4.15", "O 0.07 3.04 -2.51", "O 3.22 -0.35 -2.15", "Hf -1.86 -2.49 -2.87", "Hf 4.35 -2.29 -2.54", "O 2.55 -7.75 -2.15", "O 2.36 1.60 -3.62", "Hf 2.19 -2.24 -5.95", "Hf 2.02 -5.64 -5.67", "O -3.06 -4.05 -2.13", "Hf 3.77 -6.19 -2.85", "O 3.32 -4.07 -5.86"]}, "run_times": ["the ground state of a slab in VASP, in PBEsol and then r²SCAN and then HSE06, with its answer to a field (122 atoms): 5,659 s on 16 vCPUs (Intel Xeon).", "a core hole of a slab in VASP, in PBEsol and then r²SCAN and then HSE06, 5 runs (122 atoms): 1,738 to 2,845 s each on 16 vCPUs (AMD EPYC, Intel Xeon)."]}